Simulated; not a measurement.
{"formula": "Au6Zn5Sn", "space_group": "P2/m", "property": "relaxed structure and formation energy", "method": {"name": "r²SCAN", "program": "dft", "known_error": "On alloys and other crystals with few anions or none in our tests, it missed measured formation enthalpies by 0.05 eV per atom and volumes by 1.5% on average. Its competing phases and elements may have used any of our builds. Put on one zero, their energies agreed within 0.13 meV per atom in nine of ten, but about one magnetic run in fifty ended in another state."}, "notes": ["The values with spin–orbit coupling rest on a further run, with no atom moved. All the others leave it out.", "The hull is built from a list of measured and predicted phases of these elements, in the same method. Most of those were relaxed by a learned potential and then loosely by DFT, which in a few left the potential's cell as it was.", "In our tests the cohesive energies of 22 transition metals missed by 0.4 eV per atom on average, and a compound carries its elements' errors in proportion.", "The states at the Fermi level are averaged over about 0.1 eV.", "A label such as Au1 counts that element's sites, in the structure's order.", "The formation energy is relative to fcc Au, hcp Zn and grey Sn.", "Our list of phases has no other structure of this formula, so none was compared.", "r²SCAN puts grey tin, the reference for Sn, about 0.1 eV per atom too far below white tin, the metal (against the real difference in Mehl et al., arXiv:2010.07168). So a metal's formation energy can be about 0.1 eV too high for each Sn atom, as our fit to measured intermetallics also finds, with a wide scatter. That changes its energy above the hull only where elemental Sn is a competing phase."], "structure": {"cell": {"a": 4.497, "b": 6.644, "c": 6.814, "beta": 100.89}, "sites": [["Au", "2i", 0, 0.2301, 0], ["Au", "4o", 0.2965, 0.2376, 0.6482], ["Zn", "1d", 0.5, 0, 0], ["Zn", "2m", 0.1986, 0, 0.3243], ["Zn", "2n", 0.1874, 0.5, 0.3411], ["Sn", "1e", 0.5, 0.5, 0]], "relaxed_in": "r²SCAN", "before_relaxation": {"source": "a calculated one from the Alexandria database", "space_group": "P2/m", "cell": {"a": 4.587, "b": 6.621, "c": 7.094, "beta": 106.14}, "sites": [["Au", "2i", 0, 0.231, 0], ["Au", "4o", 0.3132, 0.2376, 0.6512], ["Zn", "1d", 0.5, 0, 0], ["Zn", "2m", 0.1801, 0, 0.326], ["Zn", "2n", 0.1766, 0.5, 0.3387], ["Sn", "1e", 0.5, 0.5, 0]]}}, "values": {"formation_energy_eV_per_atom": -0.134, "energy_above_hull_meV_per_atom": 81, "cohesive_energy_eV_per_atom": 2.73, "band_gap_eV": 0.0, "states_at_fermi_level_per_eV_per_atom": 0.25, "unenhanced_sommerfeld_coefficient_mJ_per_K2_per_mol_of_atoms": 0.6, "density_g_per_cm3": 13.52, "volume_Å3_per_atom": 16.66, "magnetic_order": "none", "formation_energy_with_spin_orbit_eV_per_atom": -0.139, "band_gap_with_spin_orbit_eV": 0.0, "states_at_fermi_level_with_spin_orbit_per_eV_per_atom": 0.25, "dimensions_of_bonding": 3, "is_polar": false, "nearest_neighbours_Å": {"Au–Zn": 2.68, "Au–Sn": 2.88}, "neighbours": {"Au1": "6 Zn (2 at 2.70, 2 at 2.72 and 2 at 2.93 Å), 2 Sn at 2.88 Å and 3 Au (2 at 2.95 and 1 at 3.06 Å)", "Au2": "7 Zn at 2.68 to 2.89 Å, 4 Au at 2.95 to 3.16 Å and 1 Sn at 2.97 Å", "Zn1": "8 Au (4 at 2.72 and 4 at 2.87 Å), 2 Zn at 2.80 Å and 2 Sn at 3.32 Å", "Zn2": "8 Au at 2.68 to 2.76 Å and 1 Zn at 2.80 Å", "Zn3": "8 Au at 2.70 to 2.93 Å, 1 Sn at 2.93 Å and 2 Zn at 2.98 and 3.21 Å", "Sn": "8 Au (4 at 2.88 and 4 at 2.97 Å) and 4 Zn (2 at 2.93 and 2 at 3.32 Å)"}, "lowest_mixture_of_other_formulas": [{"formula": "AuZn", "space_group": "P2_13", "share_of_atoms": 0.833, "formation_energy_eV_per_atom": -0.232, "structure_is_by_analogy": true}, {"formula": "AuSn", "space_group": "P6_3/mmc", "share_of_atoms": 0.167, "formation_energy_eV_per_atom": -0.13, "structure_is_from": "the Materials Project"}], "energy_above_that_mixture_meV_per_atom": 81}, "notes_on_the_results": {"notes": ["DFT reaches this structure both by itself and after a learned potential has taken the relaxation's first steps. No distortion of lower symmetry was looked for, except any that an order of spins or orbitals brings, so the crystal may be unstable against one.", "The AuZn in the mixture lies 10 meV per atom below a measured form, which is in space group Pm-3m (COD 1510322).", "No lower state came from starting with parallel spins."]}, "run_times": {"relaxation_and_ground_state": ["The learned potential PET-MAD, first guess at the structure, which DFT may not use (12 atoms): 12 s on 4 vCPUs (Intel Xeon).", "r²SCAN single point, 4 runs (12 atoms): from 19 s (48 k-points, spin-polarised) to 50 s (160 k-points, light settings) on 4 vCPUs (Intel Xeon), summing to 2.3 min.", "r²SCAN single point, 5 runs (12 atoms): from 7 s (160 k-points, spin-polarised, light settings) to 12 s (440 k-points) on 16 vCPUs, summing to 43 s.", "r²SCAN relaxation, 6 runs (12 atoms): from 9 s (72 k-points, 9 steps) to 31 s (440 k-points, 9 steps) on 16 vCPUs (AMD EPYC), summing to 1.8 min.", "r²SCAN single point with band energies (12 atoms, 240 k-points, bands at 340 k-points): 20 s on 16 vCPUs (AMD EPYC).", "r²SCAN single point with density of states (12 atoms, 112 k-points, 896-point k-mesh for the density of states): 15 s on 16 vCPUs (Intel Xeon).", "r²SCAN+SOC single point with density of states (12 atoms, 112 k-points, 896-point k-mesh for the density of states): 1.8 min on 16 vCPUs (Intel Xeon).", "Together these used 89 vCPU-minutes."]}}